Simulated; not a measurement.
{"series": "OH replaced by X (1.7 per nm², or 1/4 for each (1×1) cell of the unreconstructed face), on Si(100)-(2×1), with one OH and one H on each dimer, and every OH on the same side of the row", "what_changes": "the halogen X", "about": "These values are gathered from the members' own records, and the series may have further members that aren't given here. A pair of members is compared in the methods that have both. The methods disagree on it if two put it in opposite orders, each by more than any stated margin, and it's otherwise too close to tell if one is within that margin. Signs are counted likewise. A percentage is null where the mean size is within the margin. Agreement between methods doesn't show that they're right.", "quantities": [{"quantity": "the mean energy of OH(surface) + HX(g) → X(surface) + H₂O(g), in eV", "methods_and_checks": ["r²SCAN+rVV10, on the lowest structures that a search on learned potentials and DFT's relaxations found. A mean or a change counts from the starting surface. RPBE, rev-vdW-DF2 and HSE06 are single points on the r²SCAN+rVV10 structures and lattice, and of those only rev-vdW-DF2 has dispersion. The cell keeps the untreated lattice, so a modified layer can be strained. Energies have no zero-point, thermal or spin–orbit terms, and none is a barrier. Against measurements, r²SCAN+rVV10 overbound atoms on metals by a mean 12% of their bonds (28% for halogens), where RPBE erred by 5%, and its shifts of levels were off by 38%. Both missed our marks. No binding energy was checked on a semiconductor."], "members": [{"member": "F", "note": "The added atoms lie on the surface, and break none of its back bonds.", "r²SCAN+rVV10": -0.36, "RPBE": -0.4, "rev-vdW-DF2": -0.34, "HSE06": -0.37}, {"member": "Cl", "note": "The added atoms lie on the surface, and break none of its back bonds.", "r²SCAN+rVV10": -0.21, "RPBE": -0.2, "rev-vdW-DF2": -0.23, "HSE06": -0.21}], "agreement": {"margin": 0.03, "all methods": {"on_each_member's_sign": {"agree": 2, "disagree": 0}, "on_each_pair's_order": {"agree": 1, "disagree": 0}}, "RPBE against r²SCAN+rVV10": {"on_each_member's_sign": {"agree": 2, "disagree": 0}, "on_each_pair's_order": {"agree": 1, "disagree": 0}, "mean_difference": -0.015, "mean_absolute_difference_as_percent_of_the_mean_size": 8.8, "mean_absolute_difference_in_changes_between_members_as_percent_of_their_mean_size": 33.3}, "rev-vdW-DF2 against r²SCAN+rVV10": {"on_each_member's_sign": {"agree": 2, "disagree": 0}, "on_each_pair's_order": {"agree": 1, "disagree": 0}, "mean_difference": 0.0, "mean_absolute_difference_as_percent_of_the_mean_size": 7.0, "mean_absolute_difference_in_changes_between_members_as_percent_of_their_mean_size": 26.7}, "HSE06 against r²SCAN+rVV10": {"on_each_member's_sign": {"agree": 2, "disagree": 0}, "on_each_pair's_order": {"agree": 1, "disagree": 0}, "mean_difference": -0.005, "mean_absolute_difference_as_percent_of_the_mean_size": 1.8, "mean_absolute_difference_in_changes_between_members_as_percent_of_their_mean_size": 6.7}}}, {"quantity": "the rise of the vacuum level over the slab's inside, in eV", "methods_and_checks": ["r²SCAN+rVV10, on the lowest structures that a search on learned potentials and DFT's relaxations found. A mean or a change counts from the starting surface. RPBE, rev-vdW-DF2 and HSE06 are single points on the r²SCAN+rVV10 structures and lattice, and of those only rev-vdW-DF2 has dispersion. The cell keeps the untreated lattice, so a modified layer can be strained. Energies have no zero-point, thermal or spin–orbit terms, and none is a barrier. Against measurements, r²SCAN+rVV10 overbound atoms on metals by a mean 12% of their bonds (28% for halogens), where RPBE erred by 5%, and its shifts of levels were off by 38%. Both missed our marks. No binding energy was checked on a semiconductor."], "members": [{"member": "F", "r²SCAN+rVV10": 0.49, "RPBE": 0.47, "rev-vdW-DF2": 0.47, "HSE06": 0.49}, {"member": "Cl", "r²SCAN+rVV10": 0.62, "RPBE": 0.61, "rev-vdW-DF2": 0.6, "HSE06": 0.62}], "agreement": {"margin": 0.03, "all methods": {"on_each_member's_sign": {"agree": 2, "disagree": 0}, "on_each_pair's_order": {"agree": 1, "disagree": 0}}, "RPBE against r²SCAN+rVV10": {"on_each_member's_sign": {"agree": 2, "disagree": 0}, "on_each_pair's_order": {"agree": 1, "disagree": 0}, "mean_difference": -0.015, "mean_absolute_difference_as_percent_of_the_mean_size": 2.7, "mean_absolute_difference_in_changes_between_members_as_percent_of_their_mean_size": 7.7}, "rev-vdW-DF2 against r²SCAN+rVV10": {"on_each_member's_sign": {"agree": 2, "disagree": 0}, "on_each_pair's_order": {"agree": 1, "disagree": 0}, "mean_difference": -0.02, "mean_absolute_difference_as_percent_of_the_mean_size": 3.6, "mean_absolute_difference_in_changes_between_members_as_percent_of_their_mean_size": 0.0}, "HSE06 against r²SCAN+rVV10": {"on_each_member's_sign": {"agree": 2, "disagree": 0}, "on_each_pair's_order": {"agree": 1, "disagree": 0}, "mean_difference": 0.0, "mean_absolute_difference_as_percent_of_the_mean_size": 0.0, "mean_absolute_difference_in_changes_between_members_as_percent_of_their_mean_size": 0.0}}}, {"quantity": "the energy to take off SiX(g), in eV", "methods_and_checks": ["r²SCAN+rVV10. Each value is one local removal from the lowest structure that a search found, with ligands from within 5 Å. What stays behind was only relaxed, so a value is an upper bound, and can jump by several eV between members with the atom that was within reach and how well its hole heals. All the methods share those structures, so their agreement doesn't make such a jump a trend in etching. None has been checked against a measurement. RPBE, rev-vdW-DF2 and HSE06 are single points on the r²SCAN+rVV10 structures and lattice, and of those only rev-vdW-DF2 has dispersion. The cell keeps the untreated lattice, so a modified layer can be strained. Energies have no zero-point, thermal or spin–orbit terms, and none is a barrier."], "members": [{"member": "F", "note": "Bonds cut: 3 Si–Si. It had 1 of its 1 ligand already. For this product no atom was tried with its neighbours' ligands, which could cost less.", "r²SCAN+rVV10": 6.22, "RPBE": 5.25, "rev-vdW-DF2": 5.69, "HSE06": 6.11}, {"member": "Cl", "note": "Bonds cut: 3 Si–Si. It had 1 of its 1 ligand already. For this product no atom was tried with its neighbours' ligands, which could cost less.", "r²SCAN+rVV10": 6.25, "RPBE": 5.19, "rev-vdW-DF2": 5.77, "HSE06": 6.09}], "agreement": {"margin": 0.03, "all methods": {"on_each_member's_sign": {"agree": 2, "disagree": 0}, "on_each_pair's_order": {"agree": 0, "disagree": 1}}, "RPBE against r²SCAN+rVV10": {"on_each_member's_sign": {"agree": 2, "disagree": 0}, "on_each_pair's_order": {"agree": 0, "disagree": 0, "too_close_to_tell": 1}, "mean_difference": -1.01, "mean_absolute_difference_as_percent_of_the_mean_size": 16.3, "mean_absolute_difference_in_changes_between_members_as_percent_of_their_mean_size": 300.0}, "rev-vdW-DF2 against r²SCAN+rVV10": {"on_each_member's_sign": {"agree": 2, "disagree": 0}, "on_each_pair's_order": {"agree": 0, "disagree": 0, "too_close_to_tell": 1}, "mean_difference": -0.505, "mean_absolute_difference_as_percent_of_the_mean_size": 8.1, "mean_absolute_difference_in_changes_between_members_as_percent_of_their_mean_size": 166.7}, "HSE06 against r²SCAN+rVV10": {"on_each_member's_sign": {"agree": 2, "disagree": 0}, "on_each_pair's_order": {"agree": 0, "disagree": 0, "too_close_to_tell": 1}, "mean_difference": -0.135, "mean_absolute_difference_as_percent_of_the_mean_size": 2.2, "mean_absolute_difference_in_changes_between_members_as_percent_of_their_mean_size": 166.7}}}, {"quantity": "the energy to take off SiX₂(g), in eV", "methods_and_checks": ["r²SCAN+rVV10. Each value is one local removal from the lowest structure that a search found, with ligands from within 5 Å. What stays behind was only relaxed, so a value is an upper bound, and can jump by several eV between members with the atom that was within reach and how well its hole heals. All the methods share those structures, so their agreement doesn't make such a jump a trend in etching. None has been checked against a measurement. RPBE, rev-vdW-DF2 and HSE06 are single points on the r²SCAN+rVV10 structures and lattice, and of those only rev-vdW-DF2 has dispersion. The cell keeps the untreated lattice, so a modified layer can be strained. Energies have no zero-point, thermal or spin–orbit terms, and none is a barrier."], "members": [{"member": "F", "note": "Bonds cut: 3 Si–Si, 1 Si–O and 2 Si–F. It had none of its 2 ligands, and took 2 from other atoms.", "r²SCAN+rVV10": 5.15, "RPBE": 4.04, "rev-vdW-DF2": 4.48, "HSE06": 4.94}, {"member": "Cl", "note": "Bonds cut: 3 Si–Si, 1 Si–O and 2 Si–Cl. It had none of its 2 ligands, and took 2 from other atoms. With the rest in its lowest known form it would be 5.80 eV in r²SCAN+rVV10.", "r²SCAN+rVV10": 6.06, "RPBE": 4.87, "rev-vdW-DF2": 5.39, "HSE06": 5.75}], "agreement": {"margin": 0.03, "all methods": {"on_each_member's_sign": {"agree": 2, "disagree": 0}, "on_each_pair's_order": {"agree": 1, "disagree": 0}}, "RPBE against r²SCAN+rVV10": {"on_each_member's_sign": {"agree": 2, "disagree": 0}, "on_each_pair's_order": {"agree": 1, "disagree": 0}, "mean_difference": -1.15, "mean_absolute_difference_as_percent_of_the_mean_size": 20.5, "mean_absolute_difference_in_changes_between_members_as_percent_of_their_mean_size": 8.8}, "rev-vdW-DF2 against r²SCAN+rVV10": {"on_each_member's_sign": {"agree": 2, "disagree": 0}, "on_each_pair's_order": {"agree": 1, "disagree": 0}, "mean_difference": -0.67, "mean_absolute_difference_as_percent_of_the_mean_size": 12.0, "mean_absolute_difference_in_changes_between_members_as_percent_of_their_mean_size": 0.0}, "HSE06 against r²SCAN+rVV10": {"on_each_member's_sign": {"agree": 2, "disagree": 0}, "on_each_pair's_order": {"agree": 1, "disagree": 0}, "mean_difference": -0.26, "mean_absolute_difference_as_percent_of_the_mean_size": 4.6, "mean_absolute_difference_in_changes_between_members_as_percent_of_their_mean_size": 11.0}}}]}